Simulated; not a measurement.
{"material": "amorphous SiO₂/largely crystalline HfO₂ with an oxide layer of 75% Te and 25% Sr", "family": "dipole layers between amorphous silica and largely crystalline hafnia", "design": {"dopant": "Sr", "codopant": "Te", "share": 75}, "added_cations_1e14_per_cm2": {"Sr": 1.81, "Te": 5.44}, "method": "Learned potentials made this structure. NEP89 quenched the two films, and PET-MAD relaxed them, and then, with every mass set to 25 u, melted the middle of the stack at 5000 K, held it at 3200 K for 4.5 ps, cooled it to 1400 K in 9 ps and then to 100 K, and relaxed it. r²SCAN at 500 eV (PAW, Γ point, dipole correction) then relaxed it for up to 12 steps, towards 0.12 eV/Å. Atoms tagged 0 stayed where the potentials put them, and those tagged 2 moved as one body. The undoped stacks' and crystalline oxides' values were calculated beforehand in the DFT code, with the same PAW files. A threshold shift is the vacuum step of a blank, which is the same stack with a layer of HfO₂, less this stack's.", "check_against_measurements": "This method missed its check: for six elements, differences between mean shifts were 0.32 V off, where 0.25 was allowed and predicting no change gives 0.44. That supports a large change's direction, and not its size. The other quantities are unchecked. Measured with Sr alone, in other stacks: the most negative of five caps of unknown dose (Kirsch et al., Applied Physics Letters, 2008), whose shifts were 0.25 to 0.6 V in size (Sivasubramani et al., VLSI Symposium 2007). No measured shift was compared for Te.", "limits": "There is no silicon channel, gate metal or fixed charge, and the layer was put at the interface by hand. The potentials have no explicit long-range electrostatics. PET-MAD's energies favour large dipoles more than r²SCAN's do, so it probably exaggerates differences between layers. The slab's free faces can set its gap. The melt's height is fixed by an assumed volume for each oxide, which the added thickness mostly repeats.", "note": "This is one small glass. Its step scatters from glass to glass by 0.6 to 1.2 V, depending on the layer, so only the mean of many is a prediction. A state's shares are as the DFT code divides it among the atoms, and another division would give other shares.", "zero_of_the_shifts": "The blank only adds HfO₂ to HfO₂, which should shift nothing, yet its vacuum step lies 0.26 ± 0.05 V from that of the stack with no layer, for an unknown cause. So the zero of these shifts is unsure by about that much, and those from the blank were mostly more negative than the measured ones.", "threshold_shift_of_all_cells_V": {"mean": -0.873, "standard_error": 0.079, "cells": 127, "mean_from_the_stack_with_no_layer": -0.61}, "r2SCAN": {"vacuum_step_hafnia_less_silica_eV": -0.443, "slab_gap_eV": 2.904, "highest_filled_state_shares": {"O": 0.77, "Si": 0.02, "Hf": 0.01, "Te": 0.2, "Sr": 0.0}, "lowest_empty_state_shares": {"O": 0.47, "Si": 0.05, "Hf": 0.01, "Te": 0.47, "Sr": 0.0}, "threshold_shift_V": -1.411, "largest_force_left_eV_per_angstrom": 0.084, "dopants": {"Sr": {"effective_coordination_number": 5.68, "oxygen_bond_angstrom": 2.492, "share_of_its_oxygens_on_Si": 0.46, "share_of_its_oxygens_on_Hf": 0.54}, "Te": {"effective_coordination_number": 3.3, "oxygen_bond_angstrom": 1.939, "share_of_its_oxygens_on_Si": 0.5, "share_of_its_oxygens_on_Hf": 0.35}}, "Si_O_Si_bridges": 40, "oxygens_on_one_Si": 17, "O_O_bonds": 0}, "structure_from_the_learned_potentials": {"cell_angstrom": [10.5, 10.5, 30.0], "elements": "O O O O O O O O O O Si O O Si O Si O Si Si Si O O Si O Si Si O O O O O O O O O Si Si Si Si O O O O Si Si Si Si O O O O O O Si O Si Si Si O Si Si O O O Si O O O O O O O Hf O O Hf O O O Hf Hf O Hf O Hf Hf Hf Hf O Hf O O Hf O O O Hf Hf Hf O O O O O O O O O O O O Hf Hf O Hf Hf O O O Hf O O Hf O O O O O Hf O O O O O O Hf O O Hf O O O O Hf Te Te O O O Sr Te Te O O O Te O O Sr O O O O O O Te", "tags": "0000001010011001100101110011100000010111111100110101001010111010101111111112112222111122112121221122222111122212112212111111212121221221221122221111111111111111111111", "positions_angstrom": [[5.554, 1.892, 6.353], [6.562, 4.452, 5.845], [10.26, 9.547, 7.79], [0.335, 1.472, 8.909], [4.855, 10.169, 7.718], [3.696, 0.195, 5.377], [1.507, 2.377, 14.594], [0.95, 10.071, 5.464], [2.988, 8.196, 13.472], [6.982, 8.707, 7.818], [5.445, 3.518, 6.647], [2.76, 10.391, 11.928], [7.193, 0.586, 11.746], [2.313, 3.588, 6.281], [0.058, 5.784, 8.056], [3.301, 7.291, 9.511], [8.454, 1.288, 14.399], [0.138, 5.9, 6.442], [1.889, 1.726, 8.513], [3.646, 9.032, 12.202], [4.656, 7.613, 8.623], [1.744, 7.708, 9.058], [3.736, 4.476, 16.085], [0.573, 5.659, 10.612], [2.177, 0.62, 5.837], [10.296, 10.442, 9.119], [8.039, 3.557, 9.537], [5.573, 1.364, 13.837], [5.045, 5.454, 16.366], [8.821, 9.131, 5.76], [3.919, 3.954, 6.189], [5.776, 3.847, 8.237], [0.394, 7.495, 6.092], [2.238, 0.575, 7.445], [6.264, 9.827, 5.577], [7.605, 10.047, 10.571], [7.304, 8.705, 6.205], [5.71, 0.625, 12.479], [1.215, 6.126, 9.202], [2.745, 2.601, 12.306], [8.678, 0.16, 9.517], [9.921, 3.339, 11.364], [5.143, 9.534, 12.574], [3.227, 1.385, 11.374], [7.601, 5.665, 6.287], [6.919, 4.729, 9.041], [9.44, 0.07, 14.352], [1.579, 7.898, 16.305], [7.612, 5.646, 7.91], [4.168, 3.123, 16.916], [9.173, 5.46, 5.841], [10.156, 10.387, 12.886], [2.057, 3.175, 7.828], [10.387, 9.056, 6.248], [0.355, 9.636, 10.452], [5.102, 0.3, 6.233], [0.124, 4.74, 11.864], [5.566, 8.991, 8.583], [2.851, 5.694, 9.34], [10.03, 9.207, 11.785], [6.473, 5.744, 17.278], [7.103, 7.134, 5.75], [9.143, 5.365, 12.396], [1.957, 2.213, 5.414], [2.272, 3.4, 13.641], [1.336, 4.87, 5.931], [6.177, 9.483, 10.0], [3.493, 4.12, 14.48], [4.828, 1.35, 11.297], [1.241, 4.566, 13.006], [2.734, 1.608, 9.858], [9.082, 8.99, 14.809], [4.707, 3.176, 19.139], [9.831, 2.406, 19.422], [8.699, 2.168, 17.005], [1.266, 7.307, 23.091], [4.651, 8.284, 17.294], [6.686, 2.199, 19.12], [8.266, 5.941, 24.567], [10.016, 4.642, 24.196], [4.769, 2.058, 23.094], [4.769, 5.938, 24.563], [9.974, 5.922, 20.347], [8.228, 1.166, 21.035], [1.18, 3.269, 19.181], [4.98, 8.36, 19.263], [6.514, 9.89, 24.193], [6.519, 4.645, 24.194], [8.331, 4.617, 20.201], [8.223, 3.454, 18.482], [6.515, 8.418, 22.801], [2.998, 4.418, 19.002], [1.265, 2.056, 23.095], [1.361, 9.87, 20.892], [1.265, 8.747, 24.616], [8.264, 0.688, 24.57], [6.393, 0.623, 20.408], [10.106, 0.713, 20.483], [10.014, 9.892, 24.194], [3.017, 3.167, 22.809], [10.016, 3.168, 22.808], [8.263, 8.747, 24.613], [4.77, 3.498, 24.62], [6.727, 9.505, 19.333], [1.315, 1.925, 20.93], [4.938, 7.082, 20.912], [1.121, 4.719, 20.65], [4.763, 0.688, 24.566], [10.016, 8.417, 22.804], [3.016, 8.419, 22.804], [6.708, 9.764, 16.09], [8.266, 7.306, 23.088], [3.026, 5.766, 20.477], [10.395, 4.702, 18.262], [4.765, 7.306, 23.089], [3.017, 4.642, 24.196], [2.296, 5.175, 16.489], [1.267, 5.937, 24.564], [7.91, 4.952, 17.047], [6.574, 5.714, 20.45], [10.094, 9.821, 19.062], [0.015, 0.474, 15.575], [1.264, 8.58, 19.366], [10.441, 7.175, 18.534], [8.267, 3.499, 24.62], [8.287, 7.017, 20.948], [10.014, 5.889, 22.608], [4.836, 4.571, 20.68], [8.266, 2.055, 23.095], [4.696, 1.877, 20.872], [1.266, 3.496, 24.623], [3.009, 0.64, 22.609], [6.947, 7.084, 16.221], [3.016, 5.891, 22.609], [10.012, 0.64, 22.61], [2.982, 0.529, 20.529], [4.766, 8.746, 24.617], [6.513, 0.64, 22.609], [0.62, 6.086, 16.881], [2.875, 1.953, 18.985], [1.263, 0.687, 24.568], [6.518, 5.89, 22.606], [6.519, 3.169, 22.806], [3.015, 9.893, 24.194], [8.98, 7.246, 13.892], [10.281, 2.427, 15.812], [4.577, 9.831, 20.606], [6.747, 5.314, 10.561], [6.443, 6.843, 18.668], [8.347, 8.761, 17.749], [3.138, 0.928, 17.25], [1.934, 9.09, 14.872], [3.597, 7.979, 10.956], [3.015, 7.373, 19.235], [10.018, 6.367, 15.168], [8.001, 3.848, 11.431], [1.105, 7.204, 20.94], [1.004, 2.396, 17.27], [6.463, 1.659, 15.917], [4.885, 0.814, 17.878], [10.406, 7.825, 12.662], [3.485, 9.878, 15.562], [6.149, 4.52, 18.527], [8.479, 8.885, 11.364], [2.615, 9.987, 18.586], [5.552, 8.386, 15.673]]}, "structure_after_r2SCAN": {"cell_angstrom": [10.5, 10.5, 30.0], "elements": "O O O O O O O O O O Si O O Si O Si O Si Si Si O O Si O Si Si O O O O O O O O O Si Si Si Si O O O O Si Si Si Si O O O O O O Si O Si Si Si O Si Si O O O Si O O O O O O O Hf O O Hf O O O Hf Hf O Hf O Hf Hf Hf Hf O Hf O O Hf O O O Hf Hf Hf O O O O O O O O O O O O Hf Hf O Hf Hf O O O Hf O O Hf O O O O O Hf O O O O O O Hf O O Hf O O O O Hf Te Te O O O Sr Te Te O O O Te O O Sr O O O O O O Te", "tags": "0000001010011001100101110011100000010111111100110101001010111010101111111112112222111122112121221122222111122212112212111111212121221221221122221111111111111111111111", "positions_angstrom": [[5.554, 1.892, 6.353], [6.562, 4.452, 5.845], [10.26, 9.547, 7.79], [0.335, 1.472, 8.909], [4.855, 10.169, 7.718], [3.696, 0.195, 5.377], [1.546, 2.766, 14.407], [0.95, 10.071, 5.464], [2.947, 8.484, 13.421], [6.982, 8.707, 7.818], [5.445, 3.518, 6.647], [2.761, 10.65, 11.925], [7.179, 0.702, 11.662], [2.313, 3.588, 6.281], [0.058, 5.784, 8.056], [3.26, 7.392, 9.472], [8.327, 1.668, 14.108], [0.138, 5.9, 6.442], [1.889, 1.726, 8.513], [3.594, 9.242, 12.112], [4.656, 7.613, 8.623], [1.77, 7.813, 8.847], [3.756, 5.013, 15.744], [0.399, 6.091, 10.585], [2.177, 0.62, 5.837], [10.296, 10.442, 9.119], [7.989, 3.543, 9.557], [5.473, 1.413, 13.768], [5.027, 6.032, 15.968], [8.821, 9.131, 5.76], [3.919, 3.954, 6.189], [5.776, 3.847, 8.237], [0.394, 7.495, 6.092], [2.238, 0.575, 7.445], [6.264, 9.827, 5.577], [7.585, 10.116, 10.536], [7.304, 8.705, 6.205], [5.695, 0.77, 12.371], [1.157, 6.294, 9.181], [2.774, 2.912, 12.123], [8.68, 0.18, 9.484], [9.962, 3.654, 11.253], [5.124, 9.685, 12.377], [3.26, 1.614, 11.326], [7.601, 5.665, 6.287], [6.919, 4.729, 9.041], [9.307, 0.447, 14.152], [1.442, 8.524, 16.125], [7.612, 5.646, 7.91], [4.202, 3.724, 16.654], [9.173, 5.46, 5.841], [10.041, 10.661, 12.698], [2.057, 3.175, 7.828], [10.387, 9.056, 6.248], [0.366, 9.629, 10.424], [5.102, 0.3, 6.233], [0.051, 5.088, 11.808], [5.566, 8.991, 8.583], [2.754, 5.807, 9.469], [9.985, 9.346, 11.756], [6.399, 6.347, 16.907], [7.103, 7.134, 5.75], [9.06, 5.57, 12.403], [1.957, 2.213, 5.414], [2.306, 3.764, 13.431], [1.336, 4.87, 5.931], [6.174, 9.526, 9.973], [3.566, 4.51, 14.175], [4.858, 1.569, 11.216], [1.269, 4.925, 12.836], [2.782, 1.656, 9.802], [8.97, 9.371, 14.665], [4.576, 3.938, 18.847], [9.731, 3.098, 19.078], [8.649, 2.768, 16.676], [1.143, 8.04, 22.691], [4.544, 8.751, 16.828], [6.496, 2.822, 18.635], [8.142, 6.674, 24.167], [9.893, 5.375, 23.796], [4.645, 2.791, 22.694], [4.645, 6.671, 24.163], [9.875, 6.568, 19.99], [8.088, 1.879, 20.604], [1.104, 3.918, 18.836], [4.866, 9.093, 18.803], [6.391, 10.623, 23.793], [6.396, 5.378, 23.794], [8.212, 5.296, 19.821], [8.096, 4.061, 18.154], [6.391, 9.151, 22.401], [2.866, 5.14, 18.619], [1.142, 2.789, 22.695], [1.23, 10.557, 20.523], [1.142, 9.48, 24.216], [8.141, 1.422, 24.17], [6.26, 1.298, 20.014], [9.971, 1.391, 20.101], [9.891, 10.625, 23.794], [2.894, 3.9, 22.409], [9.893, 3.901, 22.408], [8.14, 9.48, 24.213], [4.646, 4.231, 24.22], [6.627, 10.15, 19.007], [1.203, 2.61, 20.533], [4.838, 7.836, 20.462], [1.031, 5.39, 20.298], [4.639, 1.422, 24.166], [9.893, 9.15, 22.404], [2.893, 9.152, 22.404], [6.748, 10.294, 15.975], [8.142, 8.039, 22.688], [2.89, 6.504, 20.096], [10.332, 5.354, 17.957], [4.642, 8.039, 22.689], [2.894, 5.375, 23.796], [2.311, 5.718, 16.064], [1.144, 6.67, 24.164], [7.775, 5.466, 16.673], [6.471, 6.459, 20.062], [9.951, 10.493, 18.701], [-0.097, 0.928, 15.33], [1.12, 9.264, 18.994], [10.337, 7.802, 18.24], [8.144, 4.232, 24.22], [8.174, 7.724, 20.527], [9.89, 6.622, 22.208], [4.69, 5.316, 20.354], [8.143, 2.788, 22.696], [4.594, 2.584, 20.5], [1.142, 4.229, 24.223], [2.885, 1.373, 22.209], [6.933, 7.629, 15.79], [2.893, 6.624, 22.209], [9.888, 1.373, 22.21], [2.846, 1.215, 20.149], [4.642, 9.479, 24.217], [6.39, 1.373, 22.209], [0.694, 6.657, 16.656], [2.85, 2.62, 18.604], [1.14, 1.42, 24.168], [6.394, 6.623, 22.206], [6.396, 3.902, 22.406], [2.891, 10.626, 23.794], [8.836, 7.576, 13.873], [10.213, 2.899, 15.479], [4.436, 10.536, 20.175], [6.775, 5.373, 10.542], [6.383, 7.534, 18.225], [8.284, 9.224, 17.558], [3.06, 1.508, 16.861], [1.801, 9.57, 14.599], [3.476, 8.206, 10.86], [2.877, 8.074, 18.814], [9.94, 6.747, 15.098], [8.028, 3.967, 11.435], [1.023, 7.886, 20.565], [0.876, 3.017, 16.95], [6.413, 2.162, 15.737], [4.757, 1.1, 17.431], [10.362, 8.055, 12.713], [3.26, 10.472, 15.261], [6.046, 5.239, 18.249], [8.438, 8.966, 11.355], [2.416, 10.682, 18.194], [5.593, 9.026, 15.331]]}, "run_times": ["melt and quench of 2 cells with the learned potential PET-MAD, 64 runs (166 atoms): 2,461 to 4,590 s each on 4 vCPUs (AMD EPYC, Intel Xeon).", "r²SCAN relaxation, 128 runs (166 atoms): 135 to 1,340 s each on 16 vCPUs (AMD EPYC, Intel Xeon).", "HSE06 single point, 3 runs (166 atoms): 553 to 999 s each on 16 vCPUs (AMD EPYC, Intel Xeon)."]}